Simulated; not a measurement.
{"material": "Hf0.5Zr0.5O2, as a (011) film at +3% biaxial strain", "series": ["Hf0.5Zr0.5O2, in a cell of 32 formula units, as a film at +3% strain: the film's plane changes", "Hf0.5Zr0.5O2, in a cell of 32 formula units, as a (011) film: the strain changes", "Fluorite oxides, in a cell of 32 formula units, as a (011) film at +3% strain: the host changes"], "method": "Plane-wave PAW DFT in our DFT code, with static nuclei, in a neutral periodic cell of 32 formula units, Hf16Zr16O64. Structures were searched with the learned potential PET-MAD, which also proposed the steps, and relaxed on r²SCAN+rVV10's forces at the k-point (¼, ¼, ¼). Values in r²SCAN, PBEsol and LDA are each relaxed again in that functional, on its own lattice, and HSE06's are single points on the r²SCAN+rVV10 structures. Energies, gaps and charges are taken on four k-points that include Γ, after a search for lower electronic states, which also tries spin in the main method, and in the others if the gap is narrow. A gap is between the last filled and the first empty level there, a defect's included. The smooth cutoff is centred at 570 eV, or 510 eV in HSE06. The film is a bulk cell with no surfaces, whose plane is held at this strain from the same composition's stress-free polar phase (positive is tensile). It can stretch and shear out of that plane. The polar phase's long axis is a, its polar and spacer layers alternate along b, and its polar axis is c. Space groups are those of the pure oxides. The starting state was tested for a plateau by relaxing its atoms further, towards 0.001 eV/Å, and then its cell if they moved, and any fall of over 0.5 meV per formula unit was kept. The reversed states and any minimum on a route weren't tested so. The cations are in one fixed quasi-random arrangement. Coordinations are Hoppe's effective ones, with their weighted bond lengths. Uniform reversal is a climbing elastic band on which the rows of anions along c are held in step, as is the ions' net shift along a and b. The atoms are otherwise free. A barrier is its top over the starting state. That top wasn't tested for a second unstable direction, so a lower way may lie beside it. The polarisation is half the charge that a reversal moves along c, by Berry phases. Those phases, and the images' and the reversed state's energies, are at (¼, ¼, ¼). The steepest slope is the field along c at which the band's own path would run downhill throughout. Nothing is relaxed in a field, so it only estimates the intrinsic coercive field. Real films switch by nuclei and moving walls, at lower fields. The free path holds no atoms, and its barrier depends on the cell's size. It was searched with PET-MAD, on which its way between the saddles rests. The other methods have only the saddle that is highest in the main one.", "known_errors": ["The checks against measurements give mean differences, for r²SCAN+rVV10 unless another method is named. Our marks were set beforehand. A value's is in brackets, and changes between compositions or stresses have to be within 50% of their size, with 80% going the right way.", "The polarisation by the tetragonal route, against spontaneous ones inferred from Y-doped HfO2 films: 12% off on 3 values (mark 20%). This met our marks.", "That polarisation, against √3 times the remanent one of (111) HfO2 films with Ce, Y or Zr: 2.1 times as large on 5 values (mark 20%); the changes are 46% off; 2 of 2 go the right way. This missed our marks. A remanent value counts only the part of a film that is polar and switches.", "The steepest slope of a uniform reversal's energy against its polarisation, on the route where it's least, against the coercive fields along c of (111) HfO2 films with Ce, Y or Zr: 7.7 times as large on 5 values (mark 50%). This missed our marks. Films switch by nuclei and moving walls.", "Barriers have no measured values. Other dopants weren't checked, nor the effects of vacancies or strain.", "VASP's r²SCAN+rVV10 differs by 4% on 22 barriers (of 74 meV per formula unit on average).", "In undoped crystals, on 24 barriers (of 106 meV per formula unit on average), the differences from the RPA are 5% for r²SCAN+rVV10, 7% for r²SCAN, 5% for PBEsol, 9% for LDA and 12% for HSE06.", "The free path is searched twice, the second time harder, and the lower sound one is kept. ", "Our DFT code warns that the Berry phases' mesh is coarse, but 2×2×4 k-points changed 15 polarisations by 0.3% at most.", "Another quasi-random arrangement of the dopants changed 48 uniform barriers by 11% on average, and 37 meV per formula unit at most."], "doubts": ["Some of these results are doubtful; see the notes after them."], "starting_state": {"r²SCAN+rVV10": {"a_b_c_A": [5.408, 5.053, 5.096], "angles_deg": [92.9, 90.0, 90.0], "volume_per_cation_site_A3": 34.77, "by_element": {"Hf": {"coordination": 6.5, "bond_A": 2.142, "bader_charge_e": 2.73}, "Zr": {"coordination": 6.5, "bond_A": 2.154, "bader_charge_e": 2.69}, "O": {"coordination": 3.3, "bond_A": 2.149, "bader_charge_e": -1.36}}, "mean_anion_shifts_from_fluorite_A": {"tetragonal_along_a": 0.388, "polar_along_c": 0.251, "antipolar_along_c": 0.267}, "mean_stress_in_the_plane_GPa": 9.6}, "gap_eV": {"r²SCAN+rVV10": 4.54, "HSE06": 5.68}}, "uniform_reversal": {"by the tetragonal structure": {"motion": "The threefold oxygens go back through their fluorite sites, and the same layers end polar.", "barrier_meV_per_formula_unit": {"r²SCAN+rVV10": 46.7, "PBEsol": 51.7, "LDA": 61.8, "HSE06": 38.3}, "polarisation_uC_per_cm2": {"r²SCAN+rVV10": 43.7, "r²SCAN": 40.1, "PBEsol": 44.8, "LDA": 49.1}, "steepest_slope_as_a_field_there_and_back_MV_per_cm": {"r²SCAN+rVV10": [10.5, 19.9], "LDA": [14.1, 13.8]}, "reversed_state's_energy_meV_per_formula_unit": {"r²SCAN+rVV10": -3.0, "r²SCAN": -3.4, "PBEsol": -2.7, "LDA": -2.7}, "no_field": "In r²SCAN and PBEsol the band takes another way, or is too irregular for one.", "r²SCAN+rVV10": {"tetragonal_minimum": "a distorted one, in which only 3% of the Hf and Zr that could have eight bonds keep them", "polarisation_normal_to_the_film_uC_per_cm2": 30.0, "anions'_mean_travel_against_the_cations_A": 0.497, "effective_charge_of_an_anion_over_that_travel_e": -1.91, "images": {"charge_switched_uC_per_cm2": [0.0, 5.7, 11.5, 18.1, 24.6, 31.2, 31.2, 38.0, 38.4, 37.3, 38.8, 41.0, 43.1, 45.5, 46.3, 46.7, 47.0, 46.5, 45.4, 52.4, 61.2, 67.0, 73.8, 80.9, 87.4], "energy_meV_per_formula_unit": [0.0, 5.9, 18.5, 32.2, 42.0, 45.1, 45.1, 43.7, 38.5, 37.4, 41.3, 45.6, 46.7, 45.4, 44.3, 42.0, 36.7, 30.5, 27.5, 32.9, 41.1, 36.2, 21.4, 4.5, -3.0], "largest_force_left_eV_per_A": 0.07}}, "top": {"r²SCAN+rVV10": {"a_b_c_A": [5.408, 5.092, 5.084], "angles_deg": [92.6, 90.9, 90.8], "volume_per_cation_site_A3": 34.95, "by_element": {"Hf": {"coordination": 5.7, "bond_A": 2.104, "bader_charge_e": 2.73}, "Zr": {"coordination": 5.8, "bond_A": 2.12, "bader_charge_e": 2.69}, "O": {"coordination": 2.9, "bond_A": 2.114, "bader_charge_e": -1.35}}, "mean_anion_shifts_from_fluorite_A": {"tetragonal_along_a": 0.369, "polar_along_c": 0.009, "antipolar_along_c": 0.026}, "mean_stress_in_the_plane_GPa": 5.5}, "gap_eV": {"r²SCAN+rVV10": 4.94, "HSE06": 6.06}}}, "with the layers changing roles": {"motion": "The spacer layers turn polar as the polar ones turn into spacers. Halfway is the Pbcn structure, or the tetragonal one where the antipolar shift vanishes.", "barrier_meV_per_formula_unit": {"r²SCAN+rVV10": 38.3, "r²SCAN": 23.2, "PBEsol": 33.2, "LDA": 51.1, "HSE06": 17.7}, "HSE06_along_the_band": {"about": "The r²SCAN+rVV10 top is image 8, where the start is 0. HSE06 was run on each inner image whose r²SCAN+rVV10 energy over the start is positive and exceeds 80% of HSE06's at that top, and its highest counts as its top. Its own path wasn't relaxed.", "energy_by_image_meV_per_formula_unit": {"5": 12.7, "6": 17.3, "7": 5.0, "8": 17.7, "9": 10.6}}, "polarisation_uC_per_cm2": {"r²SCAN+rVV10": 44.2, "r²SCAN": 40.6, "PBEsol": 45.2, "LDA": 49.6}, "steepest_slope_as_a_field_there_and_back_MV_per_cm": {"r²SCAN+rVV10": [10.5, 8.5], "r²SCAN": [6.8, 6.1], "PBEsol": [8.8, 8.6], "LDA": [14.2, 11.5]}, "reversed_state's_energy_meV_per_formula_unit": {"r²SCAN+rVV10": 0.0, "r²SCAN": 0.0, "PBEsol": 0.0, "LDA": 0.0}, "antipolar_shift_near_halfway_A": {"r²SCAN+rVV10": 0.24, "r²SCAN": 0.25, "PBEsol": 0.25, "LDA": 0.24}, "r²SCAN+rVV10": {"polarisation_normal_to_the_film_uC_per_cm2": 30.3, "anions'_mean_travel_against_the_cations_A": 0.502, "effective_charge_of_an_anion_over_that_travel_e": -1.91, "images": {"charge_switched_uC_per_cm2": [0.0, 4.4, 2.4, 1.7, 5.7, 17.2, 32.3, 42.6, 57.3, 73.6, 80.4, 85.2, 88.4], "energy_meV_per_formula_unit": [0.0, 3.7, 1.2, 0.4, 3.9, 26.3, 38.2, 30.3, 38.3, 21.6, 9.1, 1.9, 0.0], "largest_force_left_eV_per_A": 0.05}}, "top": {"r²SCAN+rVV10": {"a_b_c_A": [5.408, 5.112, 5.118], "angles_deg": [92.0, 92.6, 92.6], "volume_per_cation_site_A3": 35.27, "by_element": {"Hf": {"coordination": 5.9, "bond_A": 2.103, "bader_charge_e": 2.73}, "Zr": {"coordination": 5.9, "bond_A": 2.12, "bader_charge_e": 2.69}, "O": {"coordination": 3.0, "bond_A": 2.114, "bader_charge_e": -1.36}}, "mean_anion_shifts_from_fluorite_A": {"tetragonal_along_a": 0.415, "polar_along_c": -0.078, "antipolar_along_c": 0.226}, "mean_stress_in_the_plane_GPa": 4.1}, "gap_eV": {"r²SCAN+rVV10": 4.91, "HSE06": 6.06}}}, "across the cation planes": {"motion": "The threefold oxygens go on through a plane of cations, by the Pbcm structure. That moves charge the opposite way to the other two routes.", "barrier_meV_per_formula_unit": {"r²SCAN+rVV10": 144.1, "r²SCAN": 161.0, "PBEsol": 145.1, "LDA": 140.1, "HSE06": 182.1}, "polarisation_uC_per_cm2": {"r²SCAN+rVV10": 73.7, "r²SCAN": 76.6, "PBEsol": 73.0, "LDA": 70.7}, "steepest_slope_as_a_field_there_and_back_MV_per_cm": {"r²SCAN+rVV10": [13.8, 14.2], "r²SCAN": [14.6, 15.0], "PBEsol": [14.2, 14.6], "LDA": [14.7, 15.2]}, "reversed_state's_energy_meV_per_formula_unit": {"r²SCAN+rVV10": -3.0, "r²SCAN": -3.4, "PBEsol": -2.7, "LDA": -2.7}, "r²SCAN+rVV10": {"polarisation_normal_to_the_film_uC_per_cm2": 50.6, "anions'_mean_travel_against_the_cations_A": 0.777, "effective_charge_of_an_anion_over_that_travel_e": -2.06, "images": {"charge_switched_uC_per_cm2": [0.0, 10.0, 22.0, 36.5, 54.2, 74.0, 94.1, 111.1, 125.7, 137.6, 147.5], "energy_meV_per_formula_unit": [0.0, 9.6, 38.6, 82.0, 125.3, 143.9, 124.4, 81.2, 36.3, 6.6, -3.0], "largest_force_left_eV_per_A": 0.04}}, "top": {"r²SCAN+rVV10": {"a_b_c_A": [5.408, 4.988, 4.999], "angles_deg": [94.9, 90.0, 90.0], "volume_per_cation_site_A3": 33.59, "by_element": {"Hf": {"coordination": 6.2, "bond_A": 2.132, "bader_charge_e": 2.72}, "Zr": {"coordination": 6.1, "bond_A": 2.145, "bader_charge_e": 2.67}, "O": {"coordination": 3.1, "bond_A": 2.125, "bader_charge_e": -1.35}}, "mean_anion_shifts_from_fluorite_A": {"tetragonal_along_a": 0.362, "polar_along_c": 0.629, "antipolar_along_c": 0.629}, "mean_stress_in_the_plane_GPa": 8.9}, "gap_eV": {"r²SCAN+rVV10": 4.58, "HSE06": 5.62}}}}, "easiest_uniform_route": {"r²SCAN+rVV10": "with the layers changing roles", "LDA": "with the layers changing roles", "HSE06": "with the layers changing roles"}, "lowest_free_path_found": {"search": "PET-MAD relaxed 14 paths, towards 3 reversed states. The one that was kept, by its r²SCAN+rVV10 top, began as the route across the cation planes, taken by single rows of oxygen. It has 7 high summits in PET-MAD, of which r²SCAN+rVV10 refined 1.", "barrier_meV_per_formula_unit": {"r²SCAN+rVV10": 20.5, "r²SCAN": 23.6, "PBEsol": 19.1, "LDA": 17.9}, "PET-MAD": {"deepest_well_on_the_way_under_both_polar_states_meV_per_formula_unit": 22}, "r²SCAN+rVV10": {"barrier_eV_per_cell": 0.66, "barrier_over_the_lowest_uniform_one": 0.54, "rows_of_oxygen_at_the_top": {"under a fifth of the way": 7, "on their way": 1, "over four fifths of the way": 0}}, "top": {"r²SCAN+rVV10": {"a_b_c_A": [5.408, 5.028, 5.086], "angles_deg": [93.4, 90.0, 90.0], "volume_per_cation_site_A3": 34.51, "by_element": {"Hf": {"coordination": 6.5, "bond_A": 2.142, "bader_charge_e": 2.73}, "Zr": {"coordination": 6.5, "bond_A": 2.153, "bader_charge_e": 2.69}, "O": {"coordination": 3.3, "bond_A": 2.146, "bader_charge_e": -1.35}}, "mean_anion_shifts_from_fluorite_A": {"tetragonal_along_a": 0.376, "polar_along_c": 0.327, "antipolar_along_c": 0.337}, "mean_stress_in_the_plane_GPa": 9.0}, "gap_eV": {"r²SCAN+rVV10": 4.46, "HSE06": 5.56}}}, "changes": {"from": "Hf0.5Zr0.5O2, as a (011) film at 0% biaxial strain", "the barrier to uniform reversal by the tetragonal structure, in meV per formula unit": {"r²SCAN+rVV10": -17.0, "PBEsol": -9.4, "LDA": 1.6, "HSE06": -22.7, "methods_agree_on_the_sign": "too close to tell among these, but there is no value in r²SCAN"}, "the barrier to uniform reversal with the layers changing roles, in meV per formula unit": "Not compared, as the two cases' bands pass by different structures halfway.", "the barrier to uniform reversal across the cation planes, in meV per formula unit": {"r²SCAN+rVV10": -6.9, "r²SCAN": -2.7, "PBEsol": -9.9, "LDA": -12.6, "HSE06": -1.0, "methods_agree_on_the_sign": "too close to tell"}, "the barrier on the lowest free path found, in meV per formula unit": {"r²SCAN+rVV10": -35.9, "r²SCAN": -37.5, "PBEsol": -36.9, "LDA": -37.9, "HSE06": -39.5, "methods_agree_on_the_sign": "yes"}, "the polarisation that reverses by the tetragonal structure, in μC/cm²": {"r²SCAN+rVV10": -10.1, "r²SCAN": -11.9, "PBEsol": -9.7, "LDA": -7.5, "methods_agree_on_the_sign": "yes"}, "the polarisation that reverses across the cation planes, in μC/cm²": {"r²SCAN+rVV10": 6.4, "r²SCAN": 8.1, "PBEsol": 6.1, "LDA": 4.0, "methods_agree_on_the_sign": "yes"}}, "r²SCAN+rVV10_structure_at_the_top_with_the_layers_changing_roles": {"cell_A": [[10.816, 0.0, 0.0], [-0.468, 10.21, -0.206], [-0.468, -0.172, 10.224]], "fractional_positions": {"Hf": "0.0203 0.0054 0.0208; 0.0195 0.0078 0.5206; 0.9827 0.2585 0.7790; 0.0195 0.5081 0.5200; 0.9841 0.7600 0.2809; 0.2653 0.2433 0.5111; 0.2654 0.7439 0.5120; 0.4849 0.2599 0.2799; 0.4830 0.2601 0.7813; 0.5203 0.5057 0.0224; 0.5199 0.5072 0.5205; 0.4845 0.7587 0.2792; 0.7302 0.9875 0.7727; 0.7657 0.2430 0.0119; 0.7633 0.2428 0.5107; 0.7646 0.7442 0.0117", "Zr": "0.9854 0.2587 0.2803; 0.0169 0.5059 0.0221; 0.9838 0.7594 0.7792; 0.2346 0.9846 0.2740; 0.2331 0.9878 0.7727; 0.2612 0.2453 0.0126; 0.2346 0.4862 0.2741; 0.2319 0.4868 0.7728; 0.2613 0.7431 0.0116; 0.5181 0.0063 0.0215; 0.5173 0.0086 0.5200; 0.4846 0.7582 0.7802; 0.7347 0.9862 0.2727; 0.7349 0.4868 0.2735; 0.7323 0.4849 0.7741; 0.7618 0.7449 0.5127", "O": "0.1825 0.1016 0.1163; 0.0923 0.1141 0.3696; 0.1810 0.1055 0.6158; 0.0888 0.1158 0.8704; 0.0851 0.3773 0.1599; 0.1465 0.3677 0.4104; 0.0770 0.3844 0.6627; 0.1443 0.3675 0.9063; 0.1822 0.6019 0.1171; 0.0892 0.6139 0.3674; 0.1799 0.6059 0.6156; 0.0907 0.6166 0.8723; 0.0833 0.8785 0.1606; 0.1457 0.8660 0.4089; 0.0801 0.8832 0.6610; 0.1455 0.8700 0.9077; 0.4302 0.1442 0.1168; 0.3427 0.1362 0.3659; 0.4282 0.1461 0.6156; 0.3393 0.1392 0.8655; 0.3356 0.3648 0.1645; 0.3966 0.3818 0.4114; 0.3303 0.3639 0.6637; 0.3960 0.3839 0.9108; 0.4299 0.6416 0.1169; 0.3407 0.6376 0.3655; 0.4274 0.6434 0.6142; 0.3388 0.6380 0.8652; 0.3357 0.8642 0.1638; 0.3955 0.8807 0.4104; 0.3327 0.8663 0.6625; 0.3955 0.8820 0.9100; 0.6826 0.1041 0.1156; 0.5923 0.1177 0.3698; 0.6817 0.1042 0.6163; 0.5884 0.1126 0.8664; 0.5832 0.3803 0.1619; 0.6461 0.3686 0.4091; 0.5780 0.3824 0.6623; 0.6450 0.3642 0.9085; 0.6826 0.6035 0.1159; 0.5906 0.6158 0.3702; 0.6801 0.6041 0.6177; 0.5895 0.6129 0.8709; 0.5831 0.8794 0.1611; 0.6449 0.8686 0.4070; 0.5811 0.8817 0.6609; 0.6472 0.8663 0.9077; 0.9293 0.1426 0.1153; 0.8413 0.1373 0.3663; 0.9291 0.1442 0.6145; 0.8389 0.1360 0.8648; 0.8360 0.3668 0.1617; 0.8955 0.3829 0.4114; 0.8296 0.3616 0.6646; 0.8951 0.3799 0.9102; 0.9294 0.6449 0.1167; 0.8401 0.6395 0.3650; 0.9273 0.6429 0.6151; 0.8399 0.6356 0.8672; 0.8349 0.8649 0.1632; 0.8964 0.8840 0.4101; 0.8319 0.8666 0.6643; 0.8964 0.8811 0.9122"}}, "notes_on_the_results": {"doubts": ["In r²SCAN the band by the tetragonal structure settled on another way than in r²SCAN+rVV10, so its top (47.2 meV per formula unit) isn't counted as this route's barrier.", "In LDA the band by the tetragonal structure turns sharply at its highest image, which thus wasn't climbing when the band ended. So that barrier is only that image's height, and may be no saddle's.", "In LDA the band with the layers changing roles turns sharply at its highest image, which thus wasn't climbing when the band ended. So that barrier is only that image's height, and may be no saddle's.", "In PET-MAD the free path passes through a structure 22 meV per formula unit below both polar states. The barrier that is given counts from the start, and the climb out of that structure is larger."]}, "run_times": ["tighter r²SCAN+rVV10 relaxations of the phases in our DFT code, 6 runs (96 atoms): 56 to 124 s each on 8 vCPUs (AMD EPYC 9755, Intel Xeon).", "one route's r²SCAN+rVV10 relaxations and elastic bands in our DFT code, with starts and steps from PET-MAD, 4 runs (96 atoms): 702 to 2,701 s each on 8 vCPUs (AMD EPYC 9755).", "a search for paths with PET-MAD, and its r²SCAN+rVV10 saddles in our DFT code, 2 runs (96 atoms): 1,605 to 2,764 s each on 16 vCPUs (Intel Xeon Platinum 8375C, Intel Xeon Platinum 8488C).", "r²SCAN+rVV10 single points in our DFT code, with a search for lower electronic states and Bader charges (96 atoms): 2,390 s on 8 vCPUs (AMD EPYC 9755).", "the phases, bands and saddle relaxed again in r²SCAN, in our DFT code, with steps from PET-MAD (96 atoms): 4,928 s on 8 vCPUs (AMD EPYC 9755).", "tighter r²SCAN relaxations of the phases in our DFT code (96 atoms): 292 s on 8 vCPUs (AMD EPYC 9755).", "r²SCAN single points in our DFT code, with a search for lower electronic states (96 atoms): 836 s on 8 vCPUs (AMD EPYC 9755).", "the phases, bands and saddle relaxed again in PBEsol, in our DFT code, with steps from PET-MAD (96 atoms): 2,817 s on 8 vCPUs (AMD EPYC 9755).", "tighter PBEsol relaxations of the phases in our DFT code (96 atoms): 217 s on 8 vCPUs (AMD EPYC 9755).", "PBEsol single points in our DFT code, with a search for lower electronic states (96 atoms): 199 s on 8 vCPUs (AMD EPYC 9755).", "the phases, bands and saddle relaxed again in LDA, in our DFT code, with steps from PET-MAD (96 atoms): 4,229 s on 8 vCPUs (AMD EPYC 9755).", "tighter LDA relaxations of the phases in our DFT code (96 atoms): 171 s on 8 vCPUs (AMD EPYC 9755).", "LDA single points in our DFT code, with a search for lower electronic states (96 atoms): 205 s on 8 vCPUs (Intel Xeon 6975P-C).", "HSE06 single points in our DFT code, with a search for lower electronic states, 2 runs (96 atoms): 54 to 73 s each on one H100.", "r²SCAN+rVV10 single points in our DFT code, with a search for lower electronic states and Berry phases (96 atoms): 3,182 s on 8 vCPUs (AMD EPYC 9755).", "r²SCAN single points in our DFT code, with a search for lower electronic states and Berry phases (96 atoms): 2,988 s on 8 vCPUs (AMD EPYC 9755).", "PBEsol single points in our DFT code, with a search for lower electronic states and Berry phases (96 atoms): 784 s on 8 vCPUs (AMD EPYC 9755).", "LDA single points in our DFT code, with a search for lower electronic states and Berry phases (96 atoms): 901 s on 8 vCPUs (Intel Xeon 6975P-C)."]}